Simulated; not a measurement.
{"formula": "KCu(SO4)2", "space_group": "C2/m", "property": "refractive index and optical absorption", "method": {"name": "r²SCAN by independent particles, moved to HSE06's gap, without excitons, local fields, phonons or spin–orbit coupling", "program": "dft", "known_error": "In our tests on 54 crystals with direct gaps over 1.2 eV, it missed the refractive index measured below the gap by 3% on average, while Abbe numbers were about a quarter too high, and absorption near the edge was often only half the measured."}, "notes": ["Local fields, which are strong in a molecule or a molecular ion, would lower the index most along its bonds, and can halve the birefringence.", "Coordinates of k are in the reciprocal axes of the conventional cell.", "The remaining notes are on the crystal's structure and ground state.", "In our tests on oxides and fluorides of Cu or Ag that is beyond divalent, the gap in r²SCAN was typically 45 to 65% narrower than HSE06's, which may itself be too wide."], "caution": "Some of these results are doubtful; see the notes after them.", "values": {"refractive_index_at_long_wavelengths": 2.05, "electronic_permittivity": 4.3, "refractive_index_at_589_nm": 3.39, "refractive_index_at_589_nm_by_polarisation": {"at 11° from c": 1.62, "at 41° from a": 3.92, "along b": 4.62}, "birefringence_at_long_wavelengths": 0.702, "birefringence_at_589_nm": 3.006, "abbe_number": null, "onset_of_direct_absorption_at_1_per_μm_eV": 1.94, "onset_above_band_gap_eV": 0.18, "onset_of_direct_absorption_at_10_per_μm_eV": 2.07, "direct_absorption_at_589_nm_per_μm": 20, "efficiency_of_an_ideal_solar_cell_0.5_μm_thick_by_direct_absorption_percent": 21.5}, "structure": {"cell": {"a": 10.653, "b": 4.93, "c": 7.125, "beta": 120.16}, "sites": [["K", "2a", 0, 0, 0], ["Cu", "2d", 0, 0.5, 0.5], ["S", "4i", 0.192, 0, 0.6566], ["O", "4i", 0.1652, 0, 0.438], ["O", "4i", 0.3421, 0, 0.8289], ["O", "8j", 0.1215, 0.2455, 0.6992]], "relaxed_in": "r²SCAN", "starting_structure": "a calculated one, made by putting other elements into a structure from the Materials Project or the Crystallography Open Database and relaxing it with the learned potential PET-OMat"}, "ground_state": {"method": "r²SCAN", "program": "dft", "energy_above_hull_meV_per_atom": 46, "magnetic_order": "none"}, "notes_on_the_results": {"notes": ["Every transition is moved up by 0.95 eV, which makes the least direct gap 1.94 eV, as in HSE06. The band gap in HSE06 is 1.76 eV, and without phonons nothing is absorbed between the two.", "The transition across r²SCAN's least direct gap, at a point near k = (0, 0.47, 0), is weak: its Kane energy 2|p|²/m is 0.08 eV, as a mean over polarisations. No transition at that point up to 3.0 eV higher has a mean Kane energy of 1 eV.", "Some polarisation reaches 1 per μm at 1.94 eV, and at 5.60 eV all of them do, a spread of 3.67 eV. The first polarisation lies perpendicular to the bc plane and the last at 22° from a, 51° apart.", "Up to 9 eV, the mean ε₂, smoothed by 0.1 eV, has peaks of 7.7 at 2.2 eV, 2.5 at 4.2 eV, 0.98 at 5.0 eV and 0.20 at 7.7 eV.", "Light of 589 nm lies above the direct gap, so the index there is the real part of a complex one, which we haven't tested and which can change fast with the wavelength. The mean index doesn't rise from 656 nm to 486, where it is 2.75 and 2.13, so it has no Abbe number.", "The mean indices, the absorption, its onsets and the efficiency are from n and k averaged over the three principal polarisations, whose permittivities are the eigenvalues of the complex tensor. The electronic permittivity is the mean of those eigenvalues in the static limit, and so needn't be the mean index squared. At 589 nm the three polarisations have indices of 1.63, 3.92 and 4.62, and coefficients 4πk/λ of 0.52, 44 and 15 per μm. The principal polarisations aren't all linear here, so their indices differ from those of linear ones, which give the birefringence. The onsets that are given for single polarisations are for linear ones, which needn't be these. Where the polarisations differ much, a real film or powder can be far from their mean, depending on its grains' size and orientation.", "Sunlight (AM1.5G) offers 20.8 mA/cm² above the band gap of 1.76 eV, of which a film 500 nm thick on a mirror, with no reflection at its front, absorbs 16.1 by direct transitions. With only the radiative loss of a perfect absorber with that gap, a film's efficiency would be 21.5%.", "If this gap lies between the filled and the empty d levels of Cu, HSE06 may overstate it, since in pyrite it sets such levels over 1 eV farther apart than GW does (Zhang and Jiang, 2021, Front. Chem. 9, 747972). The onsets would then be too high, and the index too low.", "The onsets share the error of HSE06's gap. In our one test on a compound with trivalent Cu, Ag or Au, the mixed-valent AgO, HSE06's gap was a few tenths of an eV narrower than the measured one. But that measurement is probably of its wider, direct gap, so the test may show no error. HSE06 often overstates other metals' gaps between d levels.", "The remaining notes are on the crystal's structure and ground state.", "Another structure of this formula, one from OQMD in space group P-1, lies 10 meV per atom below the crystal."]}, "run_times": {"this_property": ["HSE06 single point with band energies (12 atoms, 108 k-points, bands at 12 k-points): 36 s on 16 vCPUs (Intel Xeon).", "r²SCAN single point with independent-particle optics (12 atoms, 192 k-points, 96-point k-mesh for the optics, 80 bands, k·p interpolation between the k-points): 62 s on 4 vCPUs (Intel Xeon).", "r²SCAN single point with independent-particle optics (12 atoms, 192 k-points, 1 k-point for the optics, 16 empty bands): 35 s on 4 vCPUs (Intel Xeon).", "Together these used 16 vCPU-minutes."]}}